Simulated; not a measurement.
{"formula": "Ba2OS", "space_group": "Pnma", "property": "spin–orbit splittings at the band edges", "method": {"name": "r²SCAN with spin–orbit coupling", "program": "dft", "known_error": "In our tests on 11 semiconductors with no atom heavier than tellurium, r²SCAN's split-off energies were typically 5% under the measured ones (in Carrier and Wei, arXiv:cond-mat/0403409), while its gaps are usually too narrow, and its spin splittings have had only one test against measurement (Sakano et al., arXiv:1205.3005)."}, "notes": ["The bands, and so the gap, were made self-consistent with spin–orbit coupling, with no atom moved.", "The crystal has an inversion, which with time reversal keeps every level twofold, so no band's spins are split.", "Coordinates of k are in the reciprocal axes of the conventional cell.", "The remaining notes are on the crystal's structure and ground state.", "The gap in r²SCAN+rVV10 is typically 20 to 30% too narrow, by our tests."], "caution": "The crystal's structure or ground state is in some doubt; see the notes after the results.", "structure": {"cell": {"a": 6.467, "b": 4.361, "c": 16.866}, "sites": [["Ba", "4c", 0.1815, 0.25, 0.1858], ["Ba", "4c", 0.2589, 0.25, 0.9213], ["O", "4c", 0.2971, 0.25, 0.329], ["S", "4c", 0.2478, 0.25, 0.565]], "relaxed_in": "r²SCAN+rVV10", "starting_structure": "a calculated one from the Open Quantum Materials Database"}, "values": {"r²SCAN_gap_without_the_coupling_eV": 2.53, "r²SCAN_gap_with_the_coupling_eV": 2.52, "valence_top_at": "near k = (0, 0.42, 0)", "conduction_bottom_at": "Γ", "valence_spin_splitting_meV": 0, "valence_spin_splitting_coefficient_α_eV_Å": 0, "conduction_spin_splitting_meV": 0, "conduction_spin_splitting_coefficient_α_eV_Å": 0}, "ground_state": {"method": "r²SCAN+rVV10", "program": "dft", "energy_above_hull_meV_per_atom": 129, "magnetic_order": "none"}, "notes_on_the_results": {"notes": ["Without the coupling, neither edge is a threefold level that lies clear of the other bands, so no split-off energy is given.", "The remaining notes are on the crystal's structure and ground state.", "Another structure of this formula, one built by analogy with a form of Ba₂OTe, in space group P4/nmm, lies 32 meV per atom below the crystal."]}, "run_times": {"this_property": ["r²SCAN single point, 2 runs (16 atoms): 12 s (24 k-points) and 24 s (84 k-points) on 4 vCPUs (Intel Xeon).", "r²SCAN single point with band energies (16 atoms, 24 k-points, bands at 45 k-points): 18 s on 16 vCPUs (Intel Xeon).", "r²SCAN single point with band energies (16 atoms, 24 k-points, bands at 11 k-points): 25 s on 4 vCPUs (Intel Xeon).", "r²SCAN+SOC single point with band energies (16 atoms, 24 k-points, with a search for the band edges over many further k-points): 15 s on 16 vCPUs (AMD EPYC).", "Together these used 13 vCPU-minutes."]}}